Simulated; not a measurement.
{"formula": "Ba2CuAu2", "space_group": "C2/m", "property": "relaxed structure and formation energy", "method": {"name": "r²SCAN", "program": "dft", "known_error": "On alloys and other crystals with few anions or none in our tests, it missed measured formation enthalpies by 0.05 eV per atom and volumes by 1.5% on average. Its competing phases and elements may have used any of our builds. Put on one zero, their energies agreed within 0.13 meV per atom in nine of ten, but about one magnetic run in fifty ended in another state."}, "notes": ["A learned potential took the relaxation's first steps, and DFT finished it. No distortion of lower symmetry was looked for, except any that an order of spins or orbitals brings, so the crystal may be unstable against one.", "The values with spin–orbit coupling rest on a further run, with no atom moved. All the others leave it out.", "The hull is built from a list of measured and predicted phases of these elements, in the same method. Most of those were relaxed by a learned potential and then loosely by DFT, which in a few left the potential's cell as it was.", "In our tests the cohesive energies of 22 transition metals missed by 0.4 eV per atom on average, and a compound carries its elements' errors in proportion.", "The states at the Fermi level are averaged over about 0.1 eV.", "A label such as Ba1 counts that element's sites, in the structure's order.", "The formation energy is relative to bcc Ba, fcc Cu and fcc Au.", "Our list of phases has no other structure of this formula, so none was compared."], "structure": {"cell": {"a": 11.938, "b": 4.544, "c": 12.114, "beta": 115.93}, "sites": [["Ba", "4i", 0.0881, 0, 0.3959], ["Ba", "4i", 0.3072, 0, 0.8633], ["Cu", "4i", 0.4237, 0, 0.1824], ["Au", "4i", 0.0472, 0, 0.9083], ["Au", "4i", 0.3674, 0, 0.3706]], "relaxed_in": "r²SCAN", "before_relaxation": {"source": "a calculated one from the Alexandria database", "space_group": "C2/m", "cell": {"a": 12.073, "b": 4.604, "c": 12.26, "beta": 116.17}, "sites": [["Ba", "4i", 0.0884, 0, 0.3953], ["Ba", "4i", 0.3069, 0, 0.8624], ["Cu", "4i", 0.4226, 0, 0.1819], ["Au", "4i", 0.0479, 0, 0.9095], ["Au", "4i", 0.3691, 0, 0.3734]]}}, "values": {"formation_energy_eV_per_atom": -0.585, "energy_above_hull_meV_per_atom": 46, "cohesive_energy_eV_per_atom": 3.55, "band_gap_eV": 0.0, "states_at_fermi_level_per_eV_per_atom": 0.54, "unenhanced_sommerfeld_coefficient_mJ_per_K2_per_mol_of_atoms": 1.28, "density_g_per_cm3": 8.23, "volume_Å3_per_atom": 29.55, "magnetic_order": "none", "formation_energy_with_spin_orbit_eV_per_atom": -0.583, "band_gap_with_spin_orbit_eV": 0.0, "states_at_fermi_level_with_spin_orbit_per_eV_per_atom": 0.55, "dimensions_of_bonding": 3, "is_polar": false, "nearest_neighbours_Å": {"Cu–Au": 2.61, "Ba–Au": 3.31}, "neighbours": {"Ba1": "6 Au (1 at 3.31, 2 at 3.39 and 3 at 3.48 Å), 2 Cu at 3.36 Å and 3 Ba (1 at 3.93 and 2 at 4.24 Å)", "Ba2": "7 Au at 3.38 to 3.52 Å and 4 Cu (2 at 3.43 and 2 at 3.49 Å)", "Cu": "3 Au (2 at 2.61 and 1 at 2.64 Å) and 6 Ba (2 at 3.36, 2 at 3.43 and 2 at 3.49 Å)", "Au1": "2 Cu at 2.61 Å (121° apart), 1 Au at 2.90 Å and 6 Ba at 3.31 to 3.51 Å", "Au2": "1 Cu at 2.64 Å, 1 Au at 3.34 Å and 7 Ba (2 at 3.39, 3 at 3.48 and 2 at 3.52 Å)"}, "lowest_mixture_of_other_formulas": [{"formula": "BaAu", "space_group": "Pnma", "share_of_atoms": 0.8, "formation_energy_eV_per_atom": -0.789, "structure_is_from": "the Materials Project"}, {"formula": "Cu", "share_of_atoms": 0.2}], "energy_above_that_mixture_meV_per_atom": 46}, "notes_on_the_results": {"notes": ["No lower state came from starting with parallel spins."]}, "run_times": {"relaxation_and_ground_state": ["The learned potential PET-MAD, first guess at the structure, which DFT may not use (10 atoms): 14 s on 4 vCPUs (AMD EPYC).", "r²SCAN single point, 2 runs (10 atoms): 16 s (120 k-points, light settings) and 20 s (40 k-points, spin-polarised) on 4 vCPUs (AMD EPYC).", "r²SCAN single point, 3 runs (10 atoms): from 9 s (120 k-points, spin-polarised, light settings) to 16 s (384 k-points) on 16 vCPUs (AMD EPYC), summing to 39 s.", "r²SCAN relaxation (10 atoms, 128 k-points, 4 steps): 12 s on 16 vCPUs (AMD EPYC).", "r²SCAN single point with band energies (10 atoms, 180 k-points, bands at 253 k-points): 26 s on 16 vCPUs (AMD EPYC).", "r²SCAN single point with density of states (10 atoms, 100 k-points, 800-point k-mesh for the density of states): 25 s on 16 vCPUs (AMD EPYC).", "r²SCAN+SOC single point with density of states (10 atoms, 100 k-points, 800-point k-mesh for the density of states): 45 s on 16 vCPUs (AMD EPYC).", "Together these used 43 vCPU-minutes."]}}